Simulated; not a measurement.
{"formula": "Sr4Ti3O10", "space_group": "I4/mmm", "property": "phonon spectrum", "method": {"name": "harmonic phonons by finite displacements in r²SCAN", "program": "The DFT code for the forces and phonopy 4.13 for the interpolation, with our own scripts for the force constants and sums", "known_error": "In our tests of r²SCAN on insulators without moments, the highest optical frequency at Γ, without any longitudinal shift, was typically 1.3% from the measured one (91 crystals) and the entropy at 298 K 1.2% (62), with nine in ten within about 6 and 4%, but one soft polar mode was 30% too low."}, "notes": ["The force constants are from frozen waves at 10 distinct wavevectors, on a superlattice that is at least 11 Å across.", "The LO–TO splitting is from Born charges and ε∞ found by perturbation theory with r²SCAN.", "The optical frequencies at Γ are without the shift of the longitudinal modes.", "The sums over the modes are given whether or not the crystal survives to each temperature, and leave out anharmonicity and thermal expansion.", "An instability between the calculated wavevectors could be missed, as could a weak one to a uniform strain.", "The Debye temperature is that of a Debye spectrum with the same mean frequency, and can lie far from the usual one, which rests on the sound waves.", "The dispersion's lines are in the reciprocal axes of the conventional cell, and run from Γ up to the wave that doubles the primitive cell. At ζ = 0 the longitudinal modes have their shift for that direction.", "Wavevectors q are in the reciprocal axes of the conventional cell.", "The remaining notes are on the crystal's structure and ground state.", "The gap in r²SCAN is typically 20 to 30% too narrow, by our tests."], "caution": "Some of these results are doubtful; see the notes after them.", "structure": {"cell": {"a": 3.905, "c": 28.145}, "sites": [["Sr", "4e", 0, 0, 0.2976], ["Sr", "4e", 0, 0, 0.4315], ["Ti", "2a", 0, 0, 0], ["Ti", "4e", 0, 0, 0.1401], ["O", "4c", 0, 0.5, 0], ["O", "4e", 0, 0, 0.0694], ["O", "4e", 0, 0, 0.2093], ["O", "8g", 0, 0.5, 0.1389]], "relaxed_in": "r²SCAN", "starting_structure": "a calculated one from the Materials Project"}, "values": {"has_imaginary_modes": null, "highest_frequency_cm-1": 831, "optical_frequencies_at_gamma_cm-1": [51, 51, 68, 68, 91, 91, 109, 109, 141, 141, 141, 141, 143, 145, 170, 170, 171, 171, 174, 174, 176, 189, 215, 239, 239, 252, 259, 259, 272, 275, 275, 283, 297, 304, 313, 313, 482, 505, 517, 517, 522, 530, 530, 539, 539, 625, 703, 737], "highest_longitudinal_frequency_at_gamma_cm-1": 751, "frequencies_at_zone_boundary_cm-1": {"q = (1/2, 1/2, 0)": [13, 55, 73, 105, 107, 107, 113, 116, 120, 121, 123, 127, 131, 136, 146, 146, 147, 159, 185, 190, 196, 239, 252, 270, 289, 366, 369, 386, 403, 406, 433, 433, 436, 443, 450, 452, 458, 463, 470, 471, 473, 481, 482, 488, 490, 494, 508, 513, 810, 818, 831], "q = (0, 0, 1)": [35, 35, 50, 50, 68, 68, 80, 92, 93, 93, 103, 103, 136, 136, 144, 144, 169, 170, 170, 172, 172, 174, 175, 175, 187, 238, 240, 240, 253, 253, 259, 272, 281, 281, 298, 303, 311, 311, 469, 492, 514, 518, 518, 530, 530, 539, 539, 628, 670, 738, 749], "q = (1/2, 0, 1/2)": [93, 99, 105, 106, 109, 111, 112, 112, 115, 118, 120, 142, 142, 142, 143, 163, 172, 177, 200, 210, 228, 236, 252, 264, 268, 277, 290, 292, 294, 316, 329, 340, 341, 369, 383, 422, 449, 453, 475, 476, 490, 494, 500, 506, 509, 520, 538, 548, 760, 772, 790]}, "dispersion_cm-1": {"(ζ, 0, 0)": {"ζ = 0": [0, 0, 0, 51, 68, 68, 78, 91, 109, 109, 140, 141, 141, 141, 143, 145, 166, 170, 170, 171, 174, 174, 176, 189, 215, 238, 239, 252, 259, 259, 272, 275, 275, 283, 297, 304, 313, 313, 465, 482, 505, 517, 518, 522, 530, 530, 539, 625, 703, 737, 751], "ζ = 1/2": [92, 103, 105, 105, 105, 111, 112, 112, 115, 119, 119, 142, 142, 142, 143, 159, 177, 181, 200, 210, 218, 236, 259, 268, 270, 277, 282, 293, 293, 316, 329, 340, 341, 376, 377, 422, 448, 454, 475, 477, 486, 494, 505, 506, 506, 520, 539, 548, 760, 772, 790], "ζ = 1": [35, 35, 50, 50, 68, 68, 80, 92, 93, 93, 103, 103, 136, 136, 144, 144, 169, 170, 170, 172, 172, 174, 175, 175, 187, 238, 240, 240, 253, 253, 259, 272, 281, 281, 298, 303, 311, 311, 469, 492, 514, 518, 518, 530, 530, 539, 539, 628, 670, 738, 749]}, "(ζ, ζ, 0)": {"ζ = 0": [0, 0, 0, 51, 68, 68, 78, 91, 109, 109, 140, 141, 141, 141, 143, 145, 166, 170, 170, 171, 174, 174, 176, 189, 215, 238, 239, 252, 259, 259, 272, 275, 275, 283, 297, 304, 313, 313, 465, 482, 505, 517, 518, 522, 530, 530, 539, 625, 703, 737, 751], "ζ = 1/4": [85, 92, 98, 105, 109, 110, 115, 118, 124, 124, 128, 162, 164, 174, 174, 175, 176, 178, 189, 199, 207, 226, 230, 245, 285, 290, 313, 318, 319, 342, 343, 349, 354, 365, 381, 387, 405, 425, 458, 484, 492, 498, 506, 513, 515, 526, 535, 541, 789, 792, 805], "ζ = 1/2": [13, 55, 73, 105, 107, 107, 113, 116, 120, 121, 123, 127, 131, 136, 146, 146, 147, 159, 185, 190, 196, 239, 252, 270, 289, 366, 369, 386, 403, 406, 433, 433, 436, 443, 450, 452, 458, 463, 470, 471, 473, 481, 482, 488, 490, 494, 508, 513, 810, 818, 831]}, "(0, 0, ζ)": {"ζ = 0": [0, 0, 0, 51, 51, 68, 68, 91, 91, 109, 109, 141, 141, 141, 141, 143, 146, 170, 170, 171, 171, 174, 174, 189, 193, 215, 239, 239, 259, 259, 267, 272, 275, 275, 297, 304, 313, 313, 475, 482, 517, 517, 520, 530, 530, 539, 539, 625, 672, 737, 749], "ζ = 1/2": [23, 23, 44, 51, 51, 68, 68, 91, 91, 106, 106, 120, 138, 138, 144, 144, 160, 170, 170, 172, 172, 175, 175, 182, 189, 227, 240, 240, 256, 256, 264, 272, 278, 278, 297, 304, 312, 312, 471, 488, 517, 518, 518, 530, 530, 539, 539, 626, 671, 738, 749], "ζ = 1": [35, 35, 50, 50, 68, 68, 80, 92, 93, 93, 103, 103, 136, 136, 144, 144, 169, 170, 170, 172, 172, 174, 175, 175, 187, 238, 240, 240, 253, 253, 259, 272, 281, 281, 298, 303, 311, 311, 469, 492, 514, 518, 518, 530, 530, 539, 539, 628, 670, 738, 749]}}, "density_of_states": {"bin_width_cm-1": 50, "percent_of_modes": [0, 6, 18, 13, 9, 9, 6, 7, 5, 8, 12, 1, 0, 0, 0, 4, 2]}, "mean_frequency_cm-1": 311, "mean_frequency_by_element_cm-1": {"Sr": 132, "Ti": 307, "O": 383}, "debye_temperature_of_the_mean_frequency_K": 596, "widest_gap_cm-1": 42, "branch_groups": [{"branches": 48, "range_cm-1": [0, 628], "kinetic_energy_percent": {"O": 57, "Sr": 25, "Ti": 18}}, {"branches": 3, "range_cm-1": [670, 831], "kinetic_energy_percent": {"O": 94}}], "zero_point_energy_meV_per_atom": 57.8, "vibrational_free_energy_meV_per_atom": {"50 K": 58, "100 K": 56, "200 K": 45, "298 K": 26, "600 K": -71, "1000 K": -255}, "vibrational_entropy_J_per_K_mol_atoms": {"50 K": 1.4, "100 K": 5.9, "200 K": 15.0, "298 K": 22.4, "600 K": 37.8, "1000 K": 50.1}, "isochoric_heat_capacity_J_per_K_mol_atoms": {"50 K": 3.6, "100 K": 9.5, "200 K": 16.8, "298 K": 20.2, "600 K": 23.5, "1000 K": 24.4}, "isochoric_specific_heat_at_298_K_J_per_g_K": 0.525, "mean_on_site_force_constant_N_per_m": {"Sr": 108, "Ti": 327, "O": 171}, "rms_displacement_along_one_axis_at_298_K_Å": null, "rms_displacement_along_one_axis_at_0_K_Å": null, "rms_displacement_by_axis_at_298_K_Å": null}, "ground_state": {"method": "r²SCAN", "program": "dft", "energy_above_hull_meV_per_atom": 0, "magnetic_order": "none"}, "notes_on_the_results": {"notes": ["The mode of 13 cm⁻¹ at q = (1/2, 1/2, 0) is within the calculation's noise of zero, and so might be imaginary.", "The zone's boundary is listed only where a wave doubles the cell. The softest mode there has 100% of its kinetic energy on O, and moves the atoms mostly perpendicular to c. O moves furthest.", "A mode at Γ or on the zone's boundary is too soft, beside the calculation's noise, to be sure of its frequency or that it's real, so the displacements are unsettled and may be far off, and the sums at 50 to 200 K are less sure than the rest."]}, "run_times": {"this_property": ["r²SCAN single point (17 atoms, 256 k-points): 19 s on 4 vCPUs (Intel Xeon).", "r²SCAN single point, 104 runs: from 14 s (17 atoms, 256 k-points) to 8.4 min (68 atoms, 64 k-points) on 16 vCPUs, summing to 3.3 h.", "r²SCAN DFPT permittivity and Born charges with their ground state (17 atoms, 81 k-points, further k-points of its own for the field's response): 18 s on 16 vCPUs (AMD EPYC).", "phonopy, phonon spectrum and thermal properties from given force constants (17 atoms): 6 s on 4 vCPUs (AMD EPYC).", "phonopy, phonon density of states from given force constants (17 atoms): 3 s on 4 vCPUs (AMD EPYC).", "phonopy, phonon dispersion from given force constants (17 atoms): 3 s on 4 vCPUs (AMD EPYC).", "Together these used 53 vCPU-hours."]}}